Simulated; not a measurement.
{"formula": "In3Sn2", "space_group": "R-3m", "property": "Mössbauer parameters", "of": {"nucleus": "119Sn"}, "method": {"name": "r²SCAN", "program": "dft", "known_error": "In our tests its isomer shifts missed 27 measured ones by 0.12 mm/s on average, and its splittings were typically a quarter off, and too large for tin(II)."}, "notes": ["The parameters are for atoms at rest. Velocities are for the γ ray of 23.87 keV. The splitting has the sign of eQVzz, for the excited level's tabulated quadrupole moment Q of −132 mb (Stone, IAEA, INDC(NDS)-0833, 2021).", "The isomer shift is against CaSnO₃ or SnO₂, from the density at the nucleus by a straight line that is fitted to the measured shifts of 27 sites. How well it ranks similar crystals hasn't been tested.", "Spin–orbit coupling is left out, which can move the gradients at and beside In and Sn. In our tests it moved some heavy elements' by next to nothing, and Bi's in Bi₂Se₃ by over half.", "The remaining notes are on the crystal's structure and ground state.", "r²SCAN puts grey tin, the reference for Sn, about 0.1 eV per atom too far below white tin, the metal (against the real difference in Mehl et al., arXiv:2010.07168). So a metal's formation energy can be about 0.1 eV too high for each Sn atom, as our fit to measured intermetallics also finds, with a wide scatter. That changes its energy above the hull only where elemental Sn is a competing phase."], "values": {"sites": {"Sn": {"isomer_shift_mm_per_s": 2.93, "quadrupole_splitting_mm_per_s": 0.06, "Vzz_1e21_V_per_m2": -0.7, "asymmetry": 0, "Vzz_axis": "along c"}}}, "structure": {"cell": {"a": 3.342, "c": 41.536}, "sites": [["In", "3a", 0, 0, 0], ["In", "6c", 0, 0, 0.4], ["Sn", "6c", 0, 0, 0.1996]], "relaxed_in": "r²SCAN", "starting_structure": "a calculated one from the Alexandria database"}, "ground_state": {"method": "r²SCAN", "program": "dft", "energy_above_hull_meV_per_atom": 99, "magnetic_order": "none"}, "notes_on_the_results": {"notes": ["By Löwdin's projections, Sn's valence shell holds 1.67 s and 2.26 p electrons, of which the p orbital along the axis of Vzz holds 0.75 electrons, and the two across it 0.75 each on average. These counts move charge from anions to cations, so they compare only between sites with like neighbours, and to about 0.03 electron. In our tests an imbalance of under 0.2 electron followed the gradient poorly. In a few test crystals an s electron was worth about +3.6 mm/s of shift, and a p electron −0.4."]}, "run_times": {"this_property": ["r²SCAN single point with electric field gradients (5 atoms, 3,125 k-points): 11 s on 16 vCPUs (Intel Xeon).", "r²SCAN single point with electric field gradients (5 atoms, 1,600 k-points): 10 s on 4 vCPUs (AMD EPYC).", "r²SCAN single point (5 atoms, 675 k-points): 8 s on 4 vCPUs (AMD EPYC).", "Together these used 4.1 vCPU-minutes."]}}